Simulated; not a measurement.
{"step": "Ga• + H₂ → Ga–H + H", "site": "a dangling bond on Ga, backed by three N", "place": "0.7 Å into the GaN from interface 1, GaN(1-100) under SiO₂", "stack": "SiO₂ on GaN(1-100)", "series": ["the step X• + H₂ → X–H + H (X is the site's own atom), at the dangling bonds in a stack of SiO₂ on GaN(1-100)"], "model": "The clean cell has 269 atoms and is 12.7 × 10.4 Å in the plane. It repeats 13 Å of GaN and 12 Å of amorphous SiO₂, with no vacuum. In the plane the GaN has r²SCAN's lattice constant (a = 3.184 Å). The film is one small, fully bonded network of about 2.2 g/cm³, which stands in for the glass. Each face has seven Ga–O and seven N–Si bonds to the film. The cell is one of 48 networks that were annealed by switching bonds under a model of springs, with four H atoms on chosen sorts of site. The learned potential PET-MAD relaxed the lowest, and r²SCAN chose among eight for a low energy, a clean gap, a small field in the channel and a usual density. The cell was aged until 47 anneals and pushes with PET-MAD proposed nothing that r²SCAN put 0.01 eV lower. r²SCAN then relaxed its atoms and its period. A real interface has many local structures, and this is only one.", "method": "Plane-wave PAW DFT in our DFT code, with waves that fade out about a cutoff of 510 eV and end at 561, the one k-point (¼, ¼, ¼) and 0.01 eV of Gaussian smearing. A model of springs sketched routes for this step, with its possible partners and the sides from which they meet. A learned potential followed those, and proposed 2 routes. The meta-GGA r²SCAN took a single point at each one's top, and relaxed the ends of each, with all atoms free in a fixed lattice. It ran a climbing-image nudged elastic band of five inner images on 2 of them, and the one with about the lowest top is given, with a preference for the named bonds and for low ends. The screened hybrid HSE06 then relaxed that route's ends and band again. The values in the double range-separated hybrid HISS and the long-range corrected hybrid LC-ωPBE are single points on HSE06's structures. The values in r²SCAN+rVV10 and the GGA RPBE are single points on r²SCAN's structures. The periodic images of each stage's fitted dipole are removed by this study's own model of layered dielectrics. Every functional's start, top and end were solved with a search for lower electronic states. This is one step at one site of one model, and another mechanism can be lower. The energies have no vibrations, tunnelling or temperature.", "known_errors": "Against 10 measured activation energies of H₂'s reaction with dangling bonds and of the H's loss, with zero-point terms, HSE06 was 0.35 eV off on average (16% of their size). That missed our marks, but beat predicting no change between like cases. The others' mean misses were: HISS 0.36 eV (17%), r²SCAN 0.39 eV (18%). At the Si and Ge of a channel, its barriers counted from H₂ in the gas were on average 0.33 eV too low (21%), and its energies to free an H atom 0.48 eV too high (18%). Some of the measured barriers count from H₂ dissolved in the oxide, which could move that first error by 0.1 eV (6%) either way. Those are all in Si, SiGe, SiC or SiO₂, and no other material's, passivant's or step's energy was checked. In 162 cases drawn at random, a wider search from another seed found a top over 0.1 eV lower in r²SCAN for 11, by up to 1.05 eV (65% of its barrier). In 124 cases, VASP's r²SCAN barrier on the same structures differed by 0.01 eV on average (0.9%). A site alone was relaxed once from the clean stack's structure, with no search for lower forms. ", "notes": ["In HSE06 and r²SCAN the end reacted as it relaxed, so it was relaxed again with H270–H271 held apart, at about a learned potential's distance. It is no minimum, and energies that count from it depend on that distance.", "In HSE06 and r²SCAN the program warned that the band's barrier is doubtful.", "In HSE06 and r²SCAN no point of the path is higher than its end, which stands for the top."], "conventions": "The reaction energy is the end's less the start's. Each is this route's own local minimum, with the reactants or the products side by side, and their lowest form can lie well under it. Atoms keep their numbers in the clean stack, but for added ones and the site's own H, which follow those, and z runs across the layers. Each near atom is given in one periodic image, so a bond may cross the cell's edge. An IAO charge is an atom's charge in our DFT code's intrinsic atomic orbitals.", "bonds_in_HSE06": {"broken": ["H270–H271"], "formed": ["Ga149–H270"]}, "barrier_eV": {"HSE06": 0.97, "HISS": 0.93, "LC-ωPBE": 0.81, "r²SCAN": 0.94, "r²SCAN+rVV10": 0.93, "RPBE": 1.09}, "reverse_barrier_eV": {"HSE06": 0.0, "HISS": 0.0, "LC-ωPBE": 0.0, "r²SCAN": 0.0, "r²SCAN+rVV10": 0.0, "RPBE": 0.0}, "reaction_energy_eV": {"HSE06": 0.97, "HISS": 0.93, "LC-ωPBE": 0.81, "r²SCAN": 0.94, "r²SCAN+rVV10": 0.93, "RPBE": 1.09}, "eV over the neutral dangling bond alone and H₂ in the gas": {"start": {"HSE06": 0.47, "HISS": 0.39, "LC-ωPBE": 0.46, "r²SCAN": 0.4, "r²SCAN+rVV10": 0.29, "RPBE": 0.81}, "top": {"HSE06": 1.43, "HISS": 1.32, "LC-ωPBE": 1.27, "r²SCAN": 1.34, "r²SCAN+rVV10": 1.22, "RPBE": 1.9}, "end": {"HSE06": 1.43, "HISS": 1.32, "LC-ωPBE": 1.27, "r²SCAN": 1.34, "r²SCAN+rVV10": 1.22, "RPBE": 1.9}}, "eV over the neutral passivated site alone and a free H atom": {"start": {"HSE06": -0.75, "HISS": -0.68, "LC-ωPBE": -0.57, "r²SCAN": -0.91, "r²SCAN+rVV10": -0.98, "RPBE": -0.77}, "top": {"HSE06": 0.22, "HISS": 0.24, "LC-ωPBE": 0.24, "r²SCAN": 0.03, "r²SCAN+rVV10": -0.05, "RPBE": 0.32}, "end": {"HSE06": 0.22, "HISS": 0.24, "LC-ωPBE": 0.24, "r²SCAN": 0.03, "r²SCAN+rVV10": -0.05, "RPBE": 0.32}}, "reaction_energy_between_the_separated_parts_eV": {"HSE06": 1.21, "HISS": 1.07, "LC-ωPBE": 1.03, "r²SCAN": 1.31, "r²SCAN+rVV10": 1.27, "RPBE": 1.58}, "agreement_of_the_functionals": {"spread_of_the_barrier": "0.28 eV, or 29% of HSE06's barrier", "all_give_the_reaction_energy_one_sign": true}, "paths": {"HSE06": {"distance_along_it_angstrom": [0.0, 0.53, 1.28, 1.82, 2.42, 2.96, 3.55], "uncorrected_energy_eV": [0.0, 0.02, 0.12, 0.22, 0.37, 0.7, 0.97], "lengths_angstrom": {"Ga149–H270": [3.05, 2.73, 2.42, 2.26, 2.02, 1.72, 1.54], "H270–H271": [0.74, 0.74, 0.75, 0.75, 0.77, 0.97, 1.77]}}, "r²SCAN": {"distance_along_it_angstrom": [0.0, 0.56, 1.25, 1.88, 2.46, 3.08, 3.71], "uncorrected_energy_eV": [0.0, 0.02, 0.11, 0.22, 0.35, 0.66, 0.94], "lengths_angstrom": {"Ga149–H270": [3.07, 2.73, 2.44, 2.24, 2.02, 1.74, 1.53], "H270–H271": [0.74, 0.74, 0.75, 0.75, 0.77, 0.92, 1.77]}}}, "hydrogen's_vibrations_in_r²SCAN": {"moving_atoms_with_all_others_held": ["H270", "H271"], "harmonic_modes_per_cm": {"start": [221, 336, 421, 503, 597, 4476], "top": ["217i", 508, 536, 610, 667, 2019], "end": ["217i", 508, 536, 610, 667, 2019], "H₂ in the gas": [4437]}, "zero_point_energy_to_add_eV": {"barrier": {"H": -0.137, "D": -0.097}, "top_over_H₂_in_the_gas": {"H": -0.01, "D": 0.0}, "reverse_barrier": {"H": 0.0, "D": 0.0}, "reaction_energy": {"H": -0.137, "D": -0.097}}}, "electrons_in_HSE06": {"gap of GaN, eV": 3.21, "start": {"iao_charges": {"H270": -0.01, "H271": 0.01, "Ga149": 0.59}, "hirshfeld_spins": {"Ga149": 0.52}, "localised orbitals over the valence edge of GaN": [{"eV": 2.26, "spin": "up", "filling": 1.0, "largest_shares": {"Ga149": 0.48, "N132": 0.08, "N139": 0.08}}, {"eV": 4.43, "spin": "down", "filling": 0.0, "largest_shares": {"Ga149": 0.24, "N132": 0.04, "N139": 0.04}}]}, "top": {"iao_charges": {"H270": -0.08, "H271": 0.03, "Ga149": 0.65}, "hirshfeld_spins": {"H271": 0.52}, "localised orbitals over the valence edge of GaN": [{"eV": 0.44, "spin": "up", "filling": 1.0, "largest_shares": {"H271": 0.35, "H270": 0.18, "O200": 0.07, "Ga149": 0.05}}, {"eV": 3.86, "spin": "down", "filling": 0.0, "largest_shares": {"H271": 0.37, "N155": 0.06}}]}, "end": {"iao_charges": {"H270": -0.08, "H271": 0.03, "Ga149": 0.65}, "hirshfeld_spins": {"H271": 0.52}, "localised orbitals over the valence edge of GaN": [{"eV": 0.44, "spin": "up", "filling": 1.0, "largest_shares": {"H271": 0.35, "H270": 0.18, "O200": 0.07, "Ga149": 0.05}}, {"eV": 3.86, "spin": "down", "filling": 0.0, "largest_shares": {"H271": 0.37, "N155": 0.06}}]}}, "ends_in_HSE06": {"start": [{"atom": "H270", "bonds_angstrom": {"H271": 0.738}}, {"atom": "H271", "bonds_angstrom": {"H270": 0.738}}, {"atom": "Ga149", "bonds_angstrom": {"N132": 1.992, "N139": 1.993, "N151": 2.021}, "bond_angles_degrees": [105.0, 105.2, 105.4]}], "end": [{"atom": "H270", "bonds_angstrom": {"Ga149": 1.538}}, {"atom": "H271", "bonds_angstrom": {}}, {"atom": "Ga149", "bonds_angstrom": {"H270": 1.538, "N132": 1.962, "N139": 1.964, "N151": 1.984}, "bond_angles_degrees": [106.9, 107.1, 107.6, 108.6, 109.1, 117.2]}]}, "near_atoms_in_HSE06_angstrom": {"start": {"H271": [-0.69, 1.45, 0.9], "H270": [-0.01, 1.7, 1.02], "Si169": [1.76, -1.32, 0.27], "O222": [1.83, 0.12, 1.07], "O200": [-2.23, 0.77, -0.36], "N155": [1.24, -1.45, -1.51], "O212": [-1.71, -1.4, 1.16], "Si183": [-2.49, -0.77, -0.09], "Ga131": [-0.45, -0.82, -2.58], "O258": [0.97, -2.35, 1.22], "Ga149": [1.12, 1.76, -1.82], "N132": [-0.48, 1.1, -2.81], "N148": [-2.11, -1.51, -1.69], "Ga145": [-2.09, 1.72, -1.91], "O201": [-1.46, 0.33, 3.03], "Si178": [2.06, 0.32, 2.69], "O237": [0.97, 1.44, 3.12], "O244": [-0.35, 3.92, 0.18], "Ga137": [2.72, -0.81, -2.76], "N139": [2.69, 1.12, -2.88], "Si181": [-0.4, 1.14, 3.93], "N151": [1.09, 3.77, -2.06], "Si172": [1.05, 4.43, -0.44], "O224": [-2.93, 3.48, 0.46], "O214": [2.41, 3.89, 0.23], "Ga150": [4.28, 1.71, -1.94], "Ga113": [-0.48, 1.75, -4.65]}, "top, those over 0.1 Å from the start": {"H271": [0.0, 0.0, 0.0], "H270": [0.99, 1.41, -0.41], "O222": [1.95, 0.11, 1.11]}, "end, those over 0.1 Å from the start": {"H271": [0.0, 0.0, 0.0], "H270": [0.99, 1.41, -0.41], "O222": [1.95, 0.11, 1.11]}}, "other_routes_in_r²SCAN": ["Its top lies 0.06 eV over the given one's."], "run_times": ["r²SCAN relaxation in our DFT code (269 atoms): 61 s on 16 vCPUs (AMD EPYC).", "r²SCAN single point with a search for lower states in our DFT code, 4 runs (268 to 270 atoms): 144 to 543 s each on 16 vCPUs (AMD EPYC, Intel Xeon).", "sketches of the reaction's routes from a model of springs: 3 s on 2 vCPUs (AMD EPYC).", "searches for saddles and their ends with a learned potential, and not DFT (270 atoms): 26 s on one shared H100.", "r²SCAN single point in our DFT code, 2 runs (270 atoms): 147 to 203 s each on 16 vCPUs (Intel Xeon).", "r²SCAN relaxation of a reaction's end in our DFT code, 6 runs (268 to 270 atoms): 124 to 888 s each on 16 vCPUs (AMD EPYC, Intel Xeon).", "r²SCAN elastic band in our DFT code, 2 runs (270 atoms): 1,062 to 2,124 s each on 32 vCPUs (AMD EPYC, Intel Xeon).", "HSE06 relaxation in our DFT code (269 atoms): 459 s on 16 vCPUs (AMD EPYC).", "HSE06 single point with a search for lower states in our DFT code (269 atoms): 43 s on one H200.", "HSE06 relaxation of a reaction's end in our DFT code, 4 runs (268 to 270 atoms): 25 to 66 s each on one H100.", "HSE06 elastic band in our DFT code (270 atoms): 181 s on one H100.", "HSE06 single point with a search for lower states in our DFT code, 3 runs (268 to 270 atoms): 45 to 49 s each on one H100.", "HISS single point with a search for lower states in our DFT code, 3 runs (268 to 270 atoms): 63 to 74 s each on one H100.", "HISS single point with a search for lower states in our DFT code (269 atoms): 66 s on one H200.", "RPBE single point with a search for lower states in our DFT code, 4 runs (268 to 270 atoms): 110 to 196 s each on 16 vCPUs (AMD EPYC, Intel Xeon).", "r²SCAN+rVV10 single point with a search for lower states in our DFT code, 4 runs (268 to 270 atoms): 142 to 298 s each on 16 vCPUs (AMD EPYC, Intel Xeon).", "LC-ωPBE single point with a search for lower states in our DFT code, 3 runs (268 to 270 atoms): 93 to 96 s each on one H100.", "LC-ωPBE single point with a search for lower states in our DFT code (269 atoms): 87 s on one H200.", "r²SCAN displacements of hydrogen in our DFT code, 2 runs (270 atoms): 755 to 833 s each on 16 vCPUs (AMD EPYC)."]}